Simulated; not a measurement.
{"formula": "Na2ZnAsH", "space_group": "P2_1/m", "property": "band gap", "method": {"name": "HSE06, without phonons or spin–orbit coupling, but for the values that name the coupling", "program": "dft", "known_error": "In our tests on 150 semiconductors to which it gave 1 to 4 eV, HSE06 missed the measured gap by 0.3 eV on average, and was up to about 1 eV too narrow in ionic ones."}, "notes": ["HSE06's band edges were sought on its k-mesh, at points where the ground state's bands lie at or near their edges, and where its own levels pointed to a narrower gap. So a place that symmetry doesn't fix is usually taken from those bands, and is only rough.", "Coordinates of k are in the reciprocal axes of the conventional cell."], "structure": {"cell": {"a": 6.328, "b": 4.128, "c": 7.265, "beta": 107.87}, "sites": [["Na", "2e", 0.1181, 0.25, 0.3796], ["Na", "2e", 0.2593, 0.25, 0.9527], ["Zn", "2e", 0.5801, 0.25, 0.6736], ["As", "2e", 0.638, 0.25, 0.3198], ["H", "2e", 0.8445, 0.25, 0.829]], "relaxed_in": "r²SCAN", "starting_structure": "a calculated one from the Alexandria database"}, "values": {"band_gap_eV": 1.99, "gap_type": "indirect", "valence_top_at": "Γ", "conduction_bottom_at": "near k = (0, 0.46, 0)", "least_direct_gap_eV": 2.1, "least_direct_gap_at": "near k = (0.44, 0, 0.07)", "band_gap_with_spin_orbit_eV": 1.97}, "ground_state": {"method": "r²SCAN", "program": "dft", "energy_above_hull_meV_per_atom": 0, "band_gap_eV": 1.65, "magnetic_order": "none"}, "notes_on_the_results": {"notes": ["The gap with spin–orbit coupling is HSE06's, less the 0.02 eV that the coupling takes from the gap in r²SCAN on this structure."]}, "run_times": {"this_property": ["HSE06 single point with band energies (10 atoms, 54 k-points, bands at 9 k-points): 9 s on 16 vCPUs (AMD EPYC).", "r²SCAN+SOC single point with band energies (10 atoms, 54 k-points, with a search for the band edges over many further k-points): 5 s on 16 vCPUs (AMD EPYC).", "Together these used 3.7 vCPU-minutes.", "Of these, the runs added for a study of the band edges with spin–orbit coupling (methods run: r²SCAN+SOC) used 80 vCPU-seconds.", "A calculation may also rest on runs that weren't added for it."]}}